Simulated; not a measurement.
{"formula": "LiCu2Se2", "space_group": "P-3m1", "property": "orbital make-up of the electronic states", "method": {"name": "r²SCAN, with Löwdin's projections of the states", "program": "our DFT code", "known_error": "In our tests on 61 crystals, our DFT code and VASP agreed within 0.05 eV on a centre and 1 point on a share nine times in ten, but another choice of orbitals often changes a share by 10 to 60% of itself, and typically moves a centre by 0.1 eV, or by 0.3 for an early metal's d and 0.7 for a metal's p."}, "notes": ["Our DFT code projects the states on free atoms' orbitals, made orthogonal by Löwdin's method, and our own script averages over energy, so counts and shares are approximate.", "A shell's centre is the mean energy of the middle 80% of its filled states, over all its element's atoms, and its marks are the means around their 10% and 90% points. Its count includes its share of the bonds, so a formally empty shell has one too.", "Energies are from the Fermi level, and states are counted down to −12 eV, or −17 for Se 4p. A shell may have gaps between its marks, so its centre is a mean and needn't be a level. Weight in a distant band can pull a mark far out, and the centre too.", "Densities of states are of both spins, and are converged to about 5%, except beside narrow peaks and in dips. Those at the Fermi level are averaged over about 0.1 eV, so beside a steep edge they take in its tail.", "The rest of the states lies in shells that aren't named, such as most elements' outer s, or in no orbital, as between the atoms. Most metals' empty p shells aren't projected on, so their neighbours' counts and shares take in part of that weight.", "These states are calculated without spin–orbit coupling, which would split Se 4p."], "structure": {"cell": {"a": 3.897, "c": 6.637}, "sites": [["Li", "1a", 0, 0, 0], ["Cu", "2d", "1/3", "2/3", 0.3837], ["Se", "2d", "1/3", "2/3", 0.7542]], "relaxed_in": "r²SCAN", "starting_structure": "a calculated one from the Alexandria database"}, "values": {"filled_shells": {"Cu 3d": {"electrons_per_atom": 9.7, "centre_eV": -2.33, "lower_mark_eV": -3.9, "upper_mark_eV": -0.9}, "Se 4p": {"electrons_per_atom": 5.0, "centre_eV": -3.38, "lower_mark_eV": -5.4, "upper_mark_eV": -0.5}}, "states_at_the_fermi_level_per_eV_per_atom": 0.65, "mean_states_per_eV_per_atom_in_ranges_from_the_fermi_level": {"−1.5 to 0 eV": 0.83, "−0.3 to 0 eV": 0.78, "0 to 0.3 eV": 0.46, "0 to 1.5 eV": 0.13}, "shares_at_the_fermi_level_percent": {"Se 4p": 56, "Cu 3d": 41, "the rest": 3}, "states_at_the_fermi_level_per_eV_per_atom_of_its_element": {"Cu 3d": 0.66, "Se 4p": 0.91}}, "ground_state": {"method": "r²SCAN", "program": "our DFT code", "energy_above_hull_meV_per_atom": 11, "magnetic_order": "none"}, "notes_on_the_results": {"notes": ["Within 1.5 eV of the Fermi level the density of states, per eV and atom and averaged over about 0.1 eV, is highest (1.25) at the lower end of that range. Within 1.5 eV of the Fermi level it is lowest (0.000) at the upper end of that range."]}, "run_times": {"this_property": ["Our DFT code, r²SCAN single point with density of states (5 atoms, 726 k-points, 3,610-point k-mesh for the density of states): 42 s on 4 vCPUs (Intel Xeon)."]}}